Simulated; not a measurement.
{"formula": "Lu2HfIr3", "space_group": "P4/mmm", "property": "electric field gradients and quadrupole couplings", "method": {"name": "r²SCAN", "program": "dft", "known_error": "In our tests on 74 crystals, 83 quadrupole couplings of various elements lay typically 10% from the measured ones, and within 25% four times in five, though small ones can be far off."}, "notes": ["Spin–orbit coupling is left out, which can move the gradients at and beside Lu, Hf and Ir. In our tests it moved some heavy elements' by next to nothing, and Bi's in Bi₂Se₃ by over half."], "caution": "Some of these results are doubtful; see the notes after them.", "values": {"sites": null}, "structure": {"cell": {"a": 3.226, "c": 10.524}, "sites": [["Lu", "2g", 0, 0, 0.333], ["Hf", "1a", 0, 0, 0], ["Ir", "1d", 0.5, 0.5, 0.5], ["Ir", "2h", 0.5, 0.5, 0.1516]], "relaxed_in": "r²SCAN", "starting_structure": "a guess, made by putting other elements into another crystal's structure, and relaxing or resizing it with learned potentials"}, "ground_state": {"method": "r²SCAN", "program": "dft", "energy_above_hull_meV_per_atom": 2, "magnetic_order": "none"}, "notes_on_the_results": {"notes": ["The gradients are for atoms at rest. Vzz is the tensor's principal value of largest size, in 10²¹ V/m², and η its asymmetry. C_Q is the size of eQVzz/h, for ¹⁹¹Ir, which has spin 3/2 and Q = +816 mb (Stone, IAEA, INDC(NDS)-0833, 2021). A site's number counts its element's sites in the structure's order. None is given as a value, since a gradient at Ir didn't settle.", "At Ir1, Vzz = +17.0 along c and η = 0, so ¹⁹¹Ir has C_Q = 335 MHz and its NQR line at 168 MHz.", "The gradient at Ir2 didn't settle, since its Vzz of about −0.12 changes by 0.21 on a coarser mesh of k-points.", "By Löwdin's projections, Ir1's d orbitals hold 8.07 electrons, and dxy + dx²−y² − (dxz + dyz)/2 − dz² is −0.11, with z along the axis of Vzz. These counts move charge from anions to cations, so they compare only between sites with like neighbours, and to about 0.03 electron. A positive imbalance makes Vzz more positive, but uneven p orbitals, which aren't counted, often outweigh it.", "Vzz at other sites: Lu −8.81, Hf −0.16. Vzz at Hf is unsure, since it changes much with the k-points.", "At another element's site that isn't called unsure, a coarser mesh of k-points may change the gradient by up to a quarter, or by 0.04 × 10²¹ V/m² where it is small."]}, "run_times": {"this_property": ["r²SCAN single point with electric field gradients (6 atoms, 3,610 k-points, 800 eV cutoff): 96 s on 16 vCPUs (Intel Xeon).", "r²SCAN single point with electric field gradients (6 atoms, 1,600 k-points, 800 eV cutoff): 2.8 min on 4 vCPUs (Intel Xeon).", "r²SCAN single point (6 atoms, 768 k-points): 30 s on 4 vCPUs (Intel Xeon).", "Together these used 39 vCPU-minutes."]}}